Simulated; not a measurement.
{"property": "cleavage", "host": "TiSi2", "host_structure": "C54", "plane": "(1 0 1)", "series": ["The cleavage of C54 TiSi2", "The cleavage of C54 crystals on (1 0 1)"], "definition": "The work of separation is the energy to part the crystal at a cut, per unit area, and so is the sum of the two new faces' energies. The rigid one moves the two sides apart with no atom relaxed, and the traction is its slope with the opening. The cut is the one with the lowest relaxed work that was found in the plane's own cell, and the lowest work also counts any wider cell that was searched. Griffith's toughness is the stress intensity at which a sharp mode-I crack on this plane releases the lowest work, by anisotropic elasticity in plane strain. It is given as a range over the directions of the crack's front. It leaves out lattice trapping and plastic flow, so a ductile metal's real toughness is far higher. The z axis is the plane's normal, so a slab's upper face is (1 0 1).", "method": "r²SCAN in VASP 6.6.1 (a patched build), on 36 atoms that are 17.8 Å thick, in a cell of 4.78 × 5.92 Å, with about 12.5 Å of vacuum once they're apart. The learned potential PET-MAD ranked 13 cuts of the plane's own cell, and searched the lowest for other forms, in 144 relaxations from shakes and bursts of heat. No wider cell was searched. r²SCAN then relaxed the starts that are listed, and every value and structure here is DFT's. No atom was added or removed, and a reconstruction of a longer period would be missed. Proposed forms in which a layer peels off were left out, since in a metastable crystal they begin another phase. So were clean faces on which the search's heat or hard shakes had put an atom on another element's site, or sunk one metal below another, which takes diffusion. The slab's middle, with 8 of its atoms, was held as in the crystal. The rest was relaxed on 16 k-points, and the energy is on 48 k-points, with Methfessel–Paxton smearing of 0.2 eV and, where its faces differ, a dipole correction. A relaxation had that only if the slab has a gap and its two vacuum levels differ by over 1 eV. The closed cell has the same points in the plane, and its cut was opened by lengthening its third vector, with fewer points along that as it opens, which can move the curve's tail by up to 3% of the work. All values are from plane waves to 600 eV and the PAW datasets Ti_sv_GW and Si. Stresses were corrected for the basis's Pulay stress. Moments, parallel on each face, were tried on any d elements among the atoms that lose bonds. A magnetic state is given if it's over 4 meV lower, so where moments are just setting in, a traction can be too high by a few per cent of the peak. PBEsol, RPBE and r²SCAN+rVV10 repeated the key energies, and the traction at r²SCAN's peak, as single points on its structures, strained to their own lattices, but for r²SCAN+rVV10, which is on r²SCAN's. The other functionals had the starting moments of r²SCAN's magnetic states, and tried no others. Bader's charges are from critic2. Neighbours are listed out to 3.07 Å, or to 1.22 times the nearest one's distance if that is more, and gaps are those on the k-mesh. There is no spin–orbit coupling, zero-point motion or temperature.", "known_errors": "The main method missed its check against published measurements, most of them taken from abstracts or at second hand: Griffith's toughness was off by 64% (1.3 MPa√m) at the median of 12 measured planes of metallic crystals, and too low in 9, as plastic flow adds to the real one, and the order was right in 60% of the pairs whose measurements differ by over 30%. The plane of lowest toughness was one that is seen to cleave most readily in 36 of 47 crystals. In a sample of planes, a finer k-mesh or a thicker slab moved the work by under 1%, but by 3% where a face reconstructs deeply. Single points in a second code, our DFT code, on the same structures gave most works within 2%, and all within about 4%. With dispersion a slab still attracts its images: twice the vacuum raised such functionals' works by up to 0.013 J/m², which is 3% of a layered crystal's. A harder search of the wider cells was then added wherever a wider form competes, except in metallic elements, but such a plane may have a still lower one. The traction is that of the cut of the lowest rigid work, and on the learned potential another cut's peak is over 10% lower in 4% of planes.", "rigid_work_of_separation_J_per_m2": {"r2SCAN": 4.28, "PBEsol": 4.65, "RPBE": 3.74, "r2SCAN+rVV10": 4.75}, "relaxed_work_of_separation_J_per_m2": {"r2SCAN": 3.98, "PBEsol": 4.55, "RPBE": 3.52, "r2SCAN+rVV10": 4.48}, "agreement_on_the_lowest_work": "The methods span 1.03 J/m², or 25% of their mean size.", "peak_traction_GPa": {"r2SCAN": 31.8, "PBEsol": 33.0, "RPBE": 28.8, "r2SCAN+rVV10": 32.7}, "agreement_on_the_traction": "The methods span 4.2 GPa, or 13% of their mean size.", "opening_at_the_peak_r2SCAN_ang": 0.6, "Griffith_toughness_r2SCAN_MPa_sqrt_m": [1.05, 1.08], "stiffness_along_the_normal_r2SCAN_GPa": 278, "cut": {"bonds_broken_in_the_cell": "2 Si–Si of 2.52 Å, 4 Ti–Si of 2.55 Å, 4 Ti–Si of 2.78 Å, 4 Si–Si of 2.79 Å", "outermost_atoms": "2 Si on both faces", "gap_between_its_atomic_planes_ang": 1.03, "bonds_broken_per_nm2": 49.4, "rigid_work_per_broken_bond_r2SCAN_eV": 0.54}, "perfect_crystal_r2SCAN": {"space_group": "Fddd (70)", "conventional_cell_to_which_the_indices_refer": {"a_ang": 8.234, "b_ang": 4.782, "c_ang": 8.514}, "atoms": [{"element": "Si", "neighbours_ang": "2 Si at 2.519, 2 Ti at 2.545, 1 Si at 2.678, 2 Ti at 2.740, 1 Ti at 2.778, 2 Si at 2.791", "bader_charge_e": -0.61}, {"element": "Ti", "neighbours_ang": "4 Si at 2.545, 4 Si at 2.740, 2 Si at 2.778", "bader_charge_e": 1.21}]}, "rigid_opening_r2SCAN": {"columns": ["opening_ang", "energy_J_per_m2", "traction_GPa"], "rows": ["0 | 0.0 | 0.0", "0.15 | 0.122 | 15.2", "0.3 | 0.429 | 24.9", "0.45 | 0.846 | 30.1", "0.6 | 1.314 | 31.8", "0.8 | 1.942 | 30.4", "1.05 | 2.643 | 25.2", "1.4 | 3.383 | 16.9", "1.9 | 3.901 | 5.37", "2.6 | 4.145 | 1.56", "3.6 | 4.238 | 0.49", "apart | 4.279 | –"]}, "starts_on_the_coarser_mesh_r2SCAN": [{"start": "the rigid cut", "work_J_per_m2": 4.03}, {"start": "the rigid cut", "cut": {"bonds_broken_in_the_cell": "2 Si–Si of 2.52 Å, 4 Ti–Si of 2.55 Å, 1 Si–Si of 2.68 Å, 2 Ti–Si of 2.74 Å, 3 Ti–Si of 2.78 Å, 2 Si–Si of 2.79 Å", "outermost_atoms": "1 Si on both faces", "shape": "it shares one atomic plane's atoms between the sides"}, "work_J_per_m2": 4.18}, {"start": "the potential's lowest", "work_J_per_m2": 3.98, "ended": "as the one given"}, {"start": "a shake of the best", "work_J_per_m2": 3.98}], "relaxed_slab_r2SCAN": {"work_function_eV": 4.62, "outermost_atoms_of_either_face": [{"element": "Si", "depth_ang": 0.0, "moved_outwards_ang": 0.3, "moved_sideways_ang": 1.16, "neighbours_ang": "1 Si at 2.329, 1 Si at 2.364, 1 Ti at 2.620, 1 Ti at 2.696", "bader_charge_e": -0.34}, {"element": "Si", "depth_ang": 0.41, "moved_outwards_ang": -0.11, "moved_sideways_ang": 0.11, "neighbours_ang": "1 Si at 2.329, 1 Ti at 2.449, 1 Si at 2.468, 1 Ti at 2.659, 1 Si at 2.734, 1 Ti at 2.838, 1 Si at 3.006", "bader_charge_e": -0.68}, {"element": "Ti", "depth_ang": 1.25, "moved_outwards_ang": 0.02, "moved_sideways_ang": 0.07, "neighbours_ang": "2 Si at 2.559, 1 Si at 2.659, 2 Si at 2.696, 2 Si at 2.767, 1 Si at 2.838, 1 Ti at 3.098", "bader_charge_e": 1.22}, {"element": "Ti", "depth_ang": 1.31, "moved_outwards_ang": -0.05, "moved_sideways_ang": 0.03, "neighbours_ang": "1 Si at 2.449, 1 Si at 2.478, 1 Si at 2.534, 1 Si at 2.620, 1 Si at 2.715, 1 Si at 2.760, 1 Si at 2.800", "bader_charge_e": 1.2}, {"element": "Si", "depth_ang": 2.24, "moved_outwards_ang": -0.02, "moved_sideways_ang": 0.07, "neighbours_ang": "1 Si at 2.468, 1 Si at 2.529, 2 Ti at 2.557, 1 Ti at 2.715, 1 Ti at 2.731, 2 Si at 2.763, 1 Ti at 2.800", "bader_charge_e": -0.69}], "structure": {"cell_ang": [[4.782, 0.0, 0.0], [0.0, 5.922, 0.0], [0.0, 0.0, 29.2]], "atoms_ang": ["Si 3.913 -7.076 5.948", "Si 3.494 -4.823 6.362", "Ti 2.385 -2.832 7.259", "Ti 5.988 -11.812 7.196", "Si 4.825 -9.763 8.193", "Si 3.600 -6.774 8.273", "Si 7.212 -10.742 9.173", "Si 5.966 -7.728 9.169", "Ti 4.800 -5.708 10.185", "Ti 8.366 -14.616 10.155", "Si 7.178 -12.584 11.146", "Si 5.984 -9.606 11.133", "Si 9.563 -13.578 12.165", "Si 8.368 -10.612 12.169", "Ti 7.172 -8.586 13.132", "Ti 10.758 -17.469 13.132", "Si 9.563 -15.439 14.094", "Si 8.367 -12.478 14.094", "Si 11.953 -16.439 15.129", "Si 10.758 -13.478 15.129", "Ti 9.563 -11.448 16.091", "Ti 13.149 -20.331 16.091", "Si 11.953 -18.305 17.054", "Si 10.757 -15.339 17.058", "Si 14.336 -19.311 18.090", "Si 13.142 -16.333 18.077", "Ti 11.954 -14.301 19.067", "Ti 15.520 -23.209 19.038", "Si 14.355 -21.189 20.054", "Si 13.109 -18.175 20.049", "Si 16.721 -22.143 20.950", "Si 15.496 -19.154 21.030", "Ti 14.333 -17.105 22.027", "Ti 17.935 -26.085 21.963", "Si 16.827 -24.094 22.861", "Si 16.408 -21.841 23.274"]}}, "run_times": ["r²SCAN relaxation of the crystal, in VASP (6 atoms): 535 s on 32 vCPUs (AMD EPYC).", "a search of cuts and their faces on the learned potential PET-MAD (36 atoms): 415 s on 16 vCPUs (Intel Xeon).", "r²SCAN relaxation of a slab, in VASP, 3 runs (36 atoms): 1,354 to 5,728 s each on 32 vCPUs (AMD EPYC, Intel Xeon).", "r²SCAN trial of moments, in VASP, 2 runs (36 atoms): 1,034 to 1,072 s each on 32 vCPUs (AMD EPYC).", "r²SCAN relaxation of a slab, from a shake, in VASP (36 atoms): 1,472 s on 32 vCPUs (Intel Xeon).", "r²SCAN single point of a slab, in VASP, 4 runs (36 atoms): 306 to 2,575 s each on 32 vCPUs (AMD EPYC).", "r²SCAN single point of the closed cell, in VASP (36 atoms): 604 s on 32 vCPUs (Intel Xeon).", "r²SCAN single point of a partly opened cut, in VASP, 10 runs (36 atoms): 462 to 899 s each on 32 vCPUs (AMD EPYC, Intel Xeon).", "PBEsol relaxation of the crystal, in VASP (6 atoms): 117 s on 32 vCPUs (AMD EPYC).", "PBEsol single point of the closed cell, in VASP (36 atoms): 401 s on 32 vCPUs (AMD EPYC).", "PBEsol single point of a slab, in VASP, 2 runs (36 atoms): 453 to 802 s each on 32 vCPUs (AMD EPYC).", "PBEsol single point of a partly opened cut, in VASP (36 atoms): 424 s on 32 vCPUs (AMD EPYC).", "RPBE relaxation of the crystal, in VASP (6 atoms): 116 s on 32 vCPUs (Intel Xeon).", "RPBE single point of the closed cell, in VASP (36 atoms): 581 s on 32 vCPUs (AMD EPYC).", "RPBE single point of a slab, in VASP, 2 runs (36 atoms): 492 to 1,135 s each on 32 vCPUs (AMD EPYC).", "RPBE single point of a partly opened cut, in VASP (36 atoms): 387 s on 32 vCPUs (AMD EPYC).", "r²SCAN+rVV10 single point of the closed cell, in VASP (36 atoms): 437 s on 32 vCPUs (AMD EPYC).", "r²SCAN+rVV10 single point of a slab, in VASP, 2 runs (36 atoms): 887 to 1,195 s each on 32 vCPUs (AMD EPYC).", "r²SCAN+rVV10 single point of a partly opened cut, in VASP (36 atoms): 968 s on 32 vCPUs (AMD EPYC).", "r²SCAN phonons and stiffness of the unstrained crystal, in VASP (36 atoms): 5,038 s on 32 vCPUs (AMD EPYC)."]}